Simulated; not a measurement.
{"formula": "Zr8Sn2C3N3", "space_group": "P-3m1", "property": "plasma frequency and Fermi velocity", "method": {"name": "r²SCAN", "program": "The DFT code and BoltzTraP2 26.3.1", "known_error": "In our tests on 28 metals, its plasma frequencies missed the measured ones by 13% in the median and were mostly too high, most of all in the magnets Fe and FeSn, at 1.7 and 2.6 times the measured."}, "notes": ["BoltzTraP2 interpolated the bands from 654 irreducible k-points. The sums over the Fermi surface are at 300 K, without spin–orbit coupling. The plasma frequency is Drude's, unscreened. All electrons are taken to have one mean free path λ, which isn't calculated. Correlations that make electrons heavier are left out."], "structure": {"cell": {"a": 3.316, "c": 25.344}, "sites": [["Zr", "2c", 0, 0, 0.1565], ["Zr", "2c", 0, 0, 0.3476], ["Zr", "2d", "1/3", "2/3", 0.0522], ["Zr", "2d", "1/3", "2/3", 0.4468], ["Sn", "2d", "1/3", "2/3", 0.2523], ["C", "1a", 0, 0, 0], ["C", "2d", "1/3", "2/3", 0.8904], ["N", "1b", 0, 0, 0.5], ["N", "2d", "1/3", "2/3", 0.6019]], "relaxed_in": "r²SCAN", "starting_structure": "a calculated one from the Open Quantum Materials Database"}, "values": {"plasma_frequency_eV": 3.48, "rms_fermi_velocity_1e5_m_per_s": 5.05, "resistivity_times_mean_free_path_1e-16_ohm_m2": 21.6, "lowest_plasma_frequency_eV": 2.54, "highest_plasma_frequency_eV": 3.87, "resistivity_times_mean_free_path_along_best_axis_1e-16_ohm_m2": 17.8, "resistivity_times_mean_free_path_along_worst_axis_1e-16_ohm_m2": 38.1}, "ground_state": {"method": "r²SCAN", "program": "dft", "energy_above_hull_meV_per_atom": 44, "magnetic_order": "none"}, "notes_on_the_results": {"notes": ["The plasma frequency is 3.87 eV in the ab plane and 2.54 along c, with a root mean square of 3.48. On their own k-mesh, these sums have 0.27 states per eV and atom at the Fermi level.", "The resistivity times λ is 17.8 × 10⁻¹⁶ Ω m² in the ab plane and 38.1 along c, with a harmonic mean of 21.6."]}, "run_times": {"this_property": ["r²SCAN single point with band energies, 7 runs (16 atoms, 225 k-points): from 7 s (bands at 96 k-points) to 48 s (bands at 654 k-points) on 16 vCPUs (AMD EPYC), summing to 2.8 min.", "BoltzTraP2, band interpolation and Boltzmann transport, 4 runs (16 atoms, 9 bands): from 4 s (48 irreducible k-points) to 7 s (654 irreducible k-points) on 4 vCPUs (AMD EPYC), summing to 21 s.", "Together these used 46 vCPU-minutes."]}}